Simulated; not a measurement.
{"formula": "Ni4CuGa", "space_group": "C2/m", "property": "relaxed structure and formation energy", "method": {"name": "r²SCAN", "program": "dft", "known_error": "On magnetic metals in our tests, it missed measured formation enthalpies by 0.08 eV per atom and volumes by 2% on average. Its competing phases and elements may have used any of our builds. Put on one zero, their energies agreed within 0.13 meV per atom in nine of ten, but about one magnetic run in fifty ended in another state."}, "notes": ["A learned potential took the relaxation's first steps, and DFT finished it. No distortion of lower symmetry was looked for, except any that an order of spins or orbitals brings, so the crystal may be unstable against one.", "The hull is built from a list of measured and predicted phases of these elements, in the same method. Most of those were relaxed by a learned potential and then loosely by DFT, which in a few left the potential's cell as it was.", "In our tests the cohesive energies of 22 transition metals missed by 0.4 eV per atom on average, and a compound carries its elements' errors in proportion.", "The states at the Fermi level are averaged over about 0.1 eV.", "A label such as Ni1 counts that element's sites, in the structure's order.", "The formation energy is relative to ferromagnetic fcc Ni, fcc Cu and α-Ga.", "Our list of phases has no other structure of this formula, so none was compared."], "caution": "Some of these results are doubtful; see the notes after them.", "values": {"formation_energy_eV_per_atom": -0.09, "energy_above_hull_meV_per_atom": 95, "cohesive_energy_eV_per_atom": 4.31, "band_gap_eV": 0.0, "states_at_fermi_level_per_eV_per_atom": 0.87, "unenhanced_sommerfeld_coefficient_mJ_per_K2_per_mol_of_atoms": 2.06, "density_g_per_cm3": 9.23, "volume_Å3_per_atom": 11.04, "magnetic_order": "antiferromagnetic", "kind_of_order_is_decided_in_this_method": false, "net_moment_μB_per_formula_unit": 0.0, "dimensions_of_bonding": 3, "is_polar": false, "nearest_neighbours_Å": {"Ni–Cu": 2.47, "Ni–Ga": 2.47, "Ni–Ni": 2.47}, "neighbours": {"Ni1": "7 Ni at 2.47 to 2.56 Å, 3 Cu (2 at 2.49 and 1 at 2.50 Å) and 2 Ga at 2.49 Å [cuboctahedron]", "Ni2": "2 Cu at 2.47 Å, 3 Ga (2 at 2.47 and 1 at 2.53 Å) and 7 Ni at 2.48 to 2.56 Å [cuboctahedron]", "Cu": "10 Ni (4 at 2.47, 4 at 2.49 and 2 at 2.50 Å) and 2 Cu at 2.56 Å [cuboctahedron]", "Ga": "10 Ni (4 at 2.47, 4 at 2.49 and 2 at 2.53 Å) and 2 Ga at 2.56 Å [cuboctahedron]"}, "shortest_distances_of_other_pairs_Å": {"Cu–Ga": 3.43}, "lowest_mixture_of_other_formulas": [{"formula": "Ni3Ga", "space_group": "Pm-3m", "share_of_atoms": 0.667, "formation_energy_eV_per_atom": -0.278, "structure_is_from": "the Materials Project"}, {"formula": "Cu", "share_of_atoms": 0.167}, {"formula": "Ni", "share_of_atoms": 0.167}], "energy_above_that_mixture_meV_per_atom": 95}, "structure": {"cell": {"a": 8.28, "b": 2.559, "c": 6.867, "beta": 114.45}, "sites": [["Ni", "4i", 0.3318, 0, 0.166], ["Ni", "4i", 0.3354, 0, 0.6679], ["Cu", "2a", 0, 0, 0], ["Ga", "2c", 0, 0, 0.5]], "relaxed_in": "r²SCAN", "before_relaxation": {"source": "a calculated one from the Alexandria database", "space_group": "C2/m", "cell": {"a": 8.38, "b": 2.597, "c": 6.939, "beta": 114.32}, "sites": [["Ni", "4i", 0.3317, 0, 0.1663], ["Ni", "4i", 0.3352, 0, 0.6676], ["Cu", "2a", 0, 0, 0], ["Ga", "2c", 0, 0, 0.5]]}}, "notes_on_the_results": {"notes": ["The magnetic order is undecided, since the lowest states are too close to rank with confidence. DFT often gives a metal weak moments that the real one lacks, so this one's may not be real."]}, "run_times": {"relaxation_and_ground_state": ["The learned potential PET-OMat, first guess at the structure, which DFT may not use (6 atoms): 7 s on 4 vCPUs (Intel Xeon).", "r²SCAN single point, 5 runs (6 atoms): from 19 s (144 k-points, spin-polarised) to 64 s (675 k-points, spin-polarised, light settings) on 4 vCPUs (Intel Xeon), summing to 3.0 min.", "r²SCAN single point, 17 runs (spin-polarised): from 10 s (6 atoms, 800 k-points, light settings) to 1.9 min (12 atoms, 400 k-points, light settings) on 16 vCPUs, summing to 9.9 min.", "r²SCAN relaxation, 2 runs (6 atoms, 576 k-points, spin-polarised, 6 steps): 10 to 24 s each on 16 vCPUs.", "r²SCAN single point with band energies, 2 runs (12 atoms, 800 k-points, bands at 232 k-points, spin-polarised): 64 s to 1.7 min each on 16 vCPUs (Intel Xeon).", "Together these used 3.7 vCPU-hours."]}}